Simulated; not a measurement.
{"title": "Diffusion of Be through NbB₂, by Nb vacancies", "series": ["Be in conducting borides, oxides and phosphides, on a metal's site", "Guests in NbB₂, on the Nb site"], "method": "Plane-wave PAW DFT in our DFT code, in a neutral periodic cell of the ideal crystal, of fixed size, at 0 K, with no zero-point energy or spin–orbit coupling. The learned potential PET-OMat-S 1.0 proposed starting structures, and gives none of the values. r²SCAN relaxed them with quicker settings: a 2×2×2 k-mesh, a smearing of 0.2 eV, coarser grids, larger cores for a host's late metals, and plane waves that fade out around 390 eV. r²SCAN's energies are single points at those structures, on a 6×6×5 mesh (interpolated from a coarser one) with that cutoff at 390 eV and a search for lower electronic and magnetic states, and are extrapolated from a smearing of 0.1 eV to none. PBEsol, RPBE and optB86b-vdW gave single points on the coarse mesh, with spin only where r²SCAN has moments and with those structures stretched to each one's own lattice, and take r²SCAN's correction for the mesh.", "search": "The potential found 22 forms and tried 130 paths between them. r²SCAN then made 25 relaxations, screened the saddles that could matter by single points, and made 17 climbing-image elastic bands, from bent starts. No saddle's vibrations were calculated. The search allows one vacancy, within 5.6 Å of the guest, and at most one host atom on a wrong site, so it leaves out clusters of vacancies. This is diffusion through the perfect lattice, while in a real film grain boundaries are often much faster.", "definitions": "The migration barrier is the highest saddle of the lowest path found on which the guest can travel without end, over the defect's lowest form. The pair has to travel as a whole, so the vacancy must also get round the guest, or leave it and come back. A binding energy is positive where the two attract. The activation energies are the highest saddle over the lone guest on its site, with and without the cost of making the vacancy, and hold at low temperature while few guests are paired. But where a vacancy costs less than the binding energy, most guests on these sites are paired in equilibrium, so the one with equilibrium vacancies counts from the pair, and equals the migration barrier. Clusters aren't allowed for. A guest that prefers another sort of site has to pay that difference too. A removed host atom joins its own pure element (body-centred cubic Nb; α-rhombohedral B), so energies for different sites aren't for one equilibrium. A relaxation volume is by how much the defect would swell the crystal at a fixed shape (which the bulk modulus also assumes), and directions are on the conventional cell's three axes.", "known_errors": "Against measurements, the main method's activation energies with equilibrium vacancies, taken at a pure element's chemical potential or midway between the two and not at these records' narrower limits, were 51% off on average (2.25 eV, and at worst 101% too high, for Mo in MoSi₂) for 10 cases in TiC, ZrC, NbC, NiAl, MoSi₂, TiSi₂, CoSi₂ and TiN, and 9 were too high. That misses our mark for the values. The other functionals erred alike. The cell's size and the search's limits explain a part. The rest, which wasn't tested, is probably that real samples are off stoichiometry, and diffuse by clusters of defects or along boundaries. So diffusion in a real film may be many decades faster. The barrier wasn't checked apart from the other terms. In tests, a final mesh 1.6 times as dense moved 9 barriers by 0.01 eV on average (0.4% of their size, and 0.03 eV at most), and 21 vacancies' formation energies by 0.03 eV on average (1.4% of their size, and 0.13 eV at most). Cells of twice the size moved 14 barriers by 0.09 eV on average (3.0% of their size, and 0.39 eV at most), and 12 vacancies' formation energies by 0.07 eV on average (2.3% of their size, and 0.29 eV at most). VASP in our DFT code's place moved 7 barriers by 0.01 eV on average (0.3% of their size, and 0.02 eV at most), and 4 vacancies' formation energies by 0.01 eV on average (0.3% of their size, and 0.02 eV at most). The search can miss a lower path or form. Of 53 routes that a test searched again, twice as hard and with other potentials, 4 ended with a saddle or a resting form over 0.1 eV lower, and 2 with one that much higher, by up to 23% of the barrier. Binding energies are less sure in proportion. The denser mesh moved 7 of them by 0.03 eV on average (9% of their size, and 0.06 eV at most), and the larger cells moved 10 by 0.04 eV (10%, and 0.14 eV at most).", "host": {"name": "NbB₂", "structure": "AlB₂ type", "space_group": "P6/mmm (191)", "r²SCAN lattice constants, Å": [3.102, 3.102, 3.324], "r²SCAN bulk modulus, GPa": 297, "supercell": "192 sites, at least 12.41 Å from their images", "formation energy, eV per atom": {"r²SCAN": -0.75, "PBEsol": -0.79, "RPBE": -0.71, "optB86b-vdW": -0.74}, "r²SCAN mean Bader charges, e": {"Nb": 1.42, "B": -0.71}}, "values": {"migration barrier, eV": {"r²SCAN": 5.28, "PBEsol": 5.4, "RPBE": 5.06, "optB86b-vdW": 5.18}, "vacancy's formation energy, eV": {"against pure Nb": {"r²SCAN": 1.35, "PBEsol": 1.87, "RPBE": 1.36, "optB86b-vdW": 1.57}}, "binding energy of the lowest pair, eV": {"r²SCAN": 0.51, "PBEsol": 0.32, "RPBE": 0.44, "optB86b-vdW": 0.45}, "activation energy at a fixed concentration of vacancies, eV": {"r²SCAN": 4.76, "PBEsol": 5.08, "RPBE": 4.62, "optB86b-vdW": 4.73}, "r²SCAN binding energy of a pair 5.37 Å apart, partly with the quicker settings, eV": 0.05, "the path's highest hop that moves the guest": {"in which": "an atom of Nb moves 3.03 Å and the guest moves 1.55 Å", "its top over the lowest pair, eV": {"r²SCAN": 5.28, "PBEsol": 5.4, "RPBE": 5.06, "optB86b-vdW": 5.18}}, "directions": "That barrier is for travel within the (0 0 1) plane or any equivalent. A vacancy that goes further than 5.6 Å from the guest wasn't tried, and might open more directions at that barrier.", "migration barrier in all three dimensions (an upper bound), eV": {"r²SCAN": 7.36, "PBEsol": 7.16, "RPBE": 6.97, "optB86b-vdW": 7.18}, "agreement": "r²SCAN, PBEsol, RPBE and optB86b-vdW put the migration barrier from 5.06 to 5.40 eV, a spread of 6% of r²SCAN's value."}, "rates": {"about": "Each is log₁₀ of a rate in s⁻¹, as ν exp(−E/kT) with that functional's energy. ν is 5.4 THz, the frequency in a sine-shaped well of the limiting hop's r²SCAN height, length and mass. That leaves out the entropy and the number of equivalent hops, which can add two or more decades, and an error of 0.1 eV is 0.75 decades at 400 °C.", "one pair's passages over the highest saddle": {"100 °C": {"r²SCAN": -58.6, "PBEsol": -60.2, "RPBE": -55.6, "optB86b-vdW": -57.2}, "400 °C": {"r²SCAN": -26.8, "PBEsol": -27.7, "RPBE": -25.2, "optB86b-vdW": -26.0}, "800 °C": {"r²SCAN": -12.1, "PBEsol": -12.6, "RPBE": -11.0, "optB86b-vdW": -11.6}}}, "the lowest form, in r²SCAN": {"form": "The guest lies off the sites, 1.55 Å from the nearest. Empty sites: Nb (1.5 Å from the guest), Nb (1.6 Å from the guest).", "guest's nearest atoms' distances, Å": {"B": [1.88, 1.88, 1.88, 1.88]}, "guest's Bader charge, e": 1.64, "guest's Bader volume, Å³": 2.1, "guest's moment, μB": 0.0, "relaxation volume, Å³": -5.9, "atoms around the guest (x y z from it, Å)": "B -0.76 -0.44 1.66; B -0.76 -0.44 -1.66; B 0.76 0.44 1.66; B 0.76 0.44 -1.66; Nb -2.29 -1.32 0.00; Nb 2.29 1.32 0.00; B -0.75 -2.23 1.64; B -0.75 -2.23 -1.64; B 2.30 -0.47 -1.64; B 2.30 -0.47 1.64; B 0.75 2.23 -1.64; B 0.75 2.23 1.64; B -2.30 0.47 -1.64; B -2.30 0.47 1.64"}, "the highest saddle, in r²SCAN": {"on a hop in which": "an atom of Nb moves 3.03 Å and the guest moves 1.55 Å", "guest's nearest atoms' distances, Å": {"B": [2.03, 2.03, 2.25, 2.26, 2.26, 2.26], "Nb": [2.51, 2.61, 2.61]}, "guest's Bader charge, e": 1.54, "guest's Bader volume, Å³": 2.4, "guest's moment, μB": 0.08, "relaxation volume, Å³": -1.7, "atoms around the guest (x y z from it, Å)": "B 0.00 1.16 -1.66; B 0.00 1.16 1.66; B 1.51 0.26 -1.66; B 1.51 0.26 1.66; B -1.51 0.26 -1.66; B -1.51 0.26 1.66; Nb -0.01 -2.51 0.00; Nb 1.56 2.09 0.00; Nb -1.56 2.09 0.00; B 1.48 -1.55 -1.67; B 1.48 -1.55 1.67; B -1.49 -1.55 -1.67; B -1.49 -1.55 1.67; Nb 3.00 -0.68 0.00; Nb -3.00 -0.68 0.00; B 0.00 -2.41 -2.07; B 0.00 -2.41 2.07; B 0.00 2.97 -1.66; B 0.00 2.97 1.67; Nb 0.00 -0.58 -3.44; Nb 0.00 -0.58 3.44"}, "path": {"about": "Energies here are r²SCAN's with the quicker settings, over form A, which is the lowest with the final ones. These hops can be repeated without end, and each round advances the guest by 1.55 Å along [1 0 0] on average.", "forms": {"A": {"energy, eV": 0.0, "form": "The guest lies off the sites, 1.55 Å from the nearest. Empty sites: Nb (1.5 Å from the guest), Nb (1.6 Å from the guest)."}}, "hops": [{"from": "A", "to": "A", "in which": "an atom of Nb moves 3.03 Å and the guest moves 1.55 Å", "top, eV": 5.26}]}, "notes_on_the_results": {"doubts": ["In r²SCAN this ideal crystal would gain by forming vacancies at any chemical potentials, so a real one probably differs from it, and nothing is given for an equilibrium."]}, "run_times": ["r²SCAN relaxation of the perfect supercell, in our DFT code (192 atoms): 84 s on 16 vCPUs (AMD EPYC).", "r²SCAN single points at the full cutoff, on the fine mesh with a search for lower electronic states, and on the coarse mesh, in our DFT code, 2 runs (191 to 192 atoms): 730 to 821 s each on 16 vCPUs (AMD EPYC).", "single points in PBEsol, RPBE, optB86b-vdW, in our DFT code, 2 runs (191 to 192 atoms): 158 to 238 s each on 8 vCPUs (AMD EPYC).", "relaxations of a reference crystal or molecule in each functional, in our DFT code, 8 runs (1 to 36 atoms): 5 to 49 s each on 8 vCPUs (AMD EPYC).", "a search for forms and paths with the learned potential PET-OMat-S 1.0, which only proposes structures (191 atoms): 2,541 s on 8 vCPUs (Intel Xeon).", "a stretch of the search for the lowest path, which is many r²SCAN relaxations and elastic bands, in our DFT code (191 atoms): 626 s on one H100.", "r²SCAN single points at the full cutoff, on the fine mesh with a search for lower electronic states, and on the coarse mesh, in our DFT code, 4 runs (191 to 192 atoms): 32 to 96 s each on one H100.", "single points in PBEsol, RPBE, optB86b-vdW, in our DFT code, 2 runs (191 to 192 atoms): 10 to 43 s each on one H100.", "a search for single sites' forms with the learned potential PET-OMat-S 1.0, which only proposes structures, 2 runs (191 to 192 atoms): 167 to 722 s each on 4 vCPUs (AMD EPYC).", "r²SCAN relaxations of one site, in our DFT code, 2 runs (191 to 192 atoms): 99 to 310 s each on 8 vCPUs (AMD EPYC, AMD EPYC 9755)."]}